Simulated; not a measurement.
{"formula": "MnPdAu4", "space_group": "C2/m", "property": "Bader charges", "method": {"name": "r²SCAN, with Bader's analysis of the density", "program": "our DFT code", "known_error": "In our tests on over 100 crystals, our DFT code's and VASP's mean charges of an element differed by 0.01 e in the median, and by about 0.3 e at most, in perchlorates, where our DFT code's match a calculation with all the electrons."}, "notes": ["Sites are numbered by element in the order of the structure's list, and are given only where an element's atoms differ by 0.05 e or more.", "A Bader charge is not an oxidation state: in a salt it's usually smaller, and in an alloy it also counts how the atoms share the space.", "Our own script averages the atoms' charges, and gives any maximum of the density on a bond between two like atoms of a non-metal or metalloid to those atoms.", "Electrons between the atoms, as in an electride, count as an atom's unless the density has a maximum there.", "The values leave out spin–orbit coupling.", "The remaining notes are on the crystal's structure and ground state.", "r²SCAN can give a metal moments that are too large, or that the real one lacks, and can choose the wrong order."], "caution": "The crystal's structure or ground state is in some doubt; see the notes after the results.", "structure": {"cell": {"a": 8.62, "b": 4.869, "c": 5.594, "beta": 120.32}, "sites": [["Mn", "2a", 0, 0, 0], ["Pd", "2c", 0, 0, 0.5], ["Au", "4i", 0.3296, 0, 0.4957], ["Au", "4i", 0.3325, 0, 0.9993]], "relaxed_in": "r²SCAN", "starting_structure": "a calculated one from the Alexandria database"}, "values": {"mean_charges_e": {"Mn": 1.07, "Pd": -0.09, "Au": -0.24}, "charges_of_unlike_sites_e": {"Au1": -0.18, "Au2": -0.31}, "mean_basin_volumes_Å3": {"Mn": 11.3, "Pd": 16.3, "Au": 18.4}}, "ground_state": {"method": "r²SCAN", "program": "our DFT code", "energy_above_hull_meV_per_atom": 64, "magnetic_order": "antiferromagnetic", "kind_of_order_is_decided_in_this_method": false}, "notes_on_the_results": {"notes": ["The remaining notes are on the crystal's structure and ground state.", "The magnetic order is undecided, since the lowest states are too close to rank with confidence."]}, "run_times": {"this_property": ["Our DFT code, r²SCAN single point with Bader charges (12 atoms, 500 k-points, spin-polarised): 71 s on 16 vCPUs (AMD EPYC)."]}}